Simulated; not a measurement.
{"material": "amorphous SiO₂/largely crystalline HfO₂ with an oxide layer of 75% Ce and 25% Ac", "family": "dipole layers between amorphous silica and largely crystalline hafnia", "design": {"dopant": "Ac", "codopant": "Ce", "share": 75}, "added_cations_1e14_per_cm2": {"Ac": 1.81, "Ce": 5.44}, "method": "Learned potentials made this structure. NEP89 quenched the two films, and PET-MAD relaxed them, and then, with every mass set to 25 u, melted the middle of the stack at 5000 K, held it at 3200 K for 4.5 ps, cooled it to 1400 K in 9 ps and then to 100 K, and relaxed it. r²SCAN at 500 eV (PAW, Γ point, dipole correction) then relaxed it for up to 12 steps, towards 0.12 eV/Å. Atoms tagged 0 stayed where the potentials put them, and those tagged 2 moved as one body. The undoped stacks' and crystalline oxides' values were calculated beforehand in the DFT code, with the same PAW files. A threshold shift is the vacuum step of a blank, which is the same stack with a layer of HfO₂, less this stack's.", "check_against_measurements": "This method missed its check: for six elements, differences between mean shifts were 0.32 V off, where 0.25 was allowed and predicting no change gives 0.44. That supports a large change's direction, and not its size. The other quantities are unchecked. No measured shift was compared for Ac. No measured shift was compared for Ce.", "limits": "There is no silicon channel, gate metal or fixed charge, and the layer was put at the interface by hand. The potentials have no explicit long-range electrostatics. PET-MAD's energies favour large dipoles more than r²SCAN's do, so it probably exaggerates differences between layers. The slab's free faces can set its gap. The melt's height is fixed by an assumed volume for each oxide, which the added thickness mostly repeats.", "note": "This is one small glass. Its step scatters from glass to glass by 0.6 to 1.2 V, depending on the layer, so only the mean of many is a prediction. A state's shares are as the DFT code divides it among the atoms, and another division would give other shares.", "zero_of_the_shifts": "The blank only adds HfO₂ to HfO₂, which should shift nothing, yet its vacuum step lies 0.26 ± 0.05 V from that of the stack with no layer, for an unknown cause. So the zero of these shifts is unsure by about that much, and those from the blank were mostly more negative than the measured ones.", "threshold_shift_of_all_cells_V": {"mean": -0.595, "standard_error": 0.069, "cells": 121, "mean_from_the_stack_with_no_layer": -0.328}, "r2SCAN": {"vacuum_step_hafnia_less_silica_eV": -1.345, "slab_gap_eV": 0.93, "highest_filled_state_shares": {"Si": 0.04, "O": 0.94, "Hf": 0.0, "Ce": 0.01, "Ac": 0.01}, "lowest_empty_state_shares": {"Si": 0.0, "O": 0.04, "Hf": 0.0, "Ce": 0.96, "Ac": 0.0}, "threshold_shift_V": -0.128, "largest_force_left_eV_per_angstrom": 0.787, "dopants": {"Ac": {"effective_coordination_number": 5.36, "oxygen_bond_angstrom": 2.484, "share_of_its_oxygens_on_Si": 0.77, "share_of_its_oxygens_on_Hf": 0.31}, "Ce": {"effective_coordination_number": 4.53, "oxygen_bond_angstrom": 2.217, "share_of_its_oxygens_on_Si": 0.3, "share_of_its_oxygens_on_Hf": 0.78}}, "Si_O_Si_bridges": 37, "oxygens_on_one_Si": 23, "O_O_bonds": 0}, "structure_from_the_learned_potentials": {"cell_angstrom": [10.5, 10.5, 29.0], "elements": "Si Si O O O O O Si O O Si O O O Si O O O Si O O Si Si O O O O Si O O O O Si O Si O Si O Si O O O O O Si O Si Si Si O O Si Si O O O O O O Si O O O O O Si O Si Si O Si O O O O Hf O Hf Hf Hf O O O O O O Hf Hf Hf O O O Hf Hf Hf O O O O O Hf O O O O Hf Hf O O Hf O Hf O O O Hf Hf O O O Hf Hf O O Hf O Hf Hf O Hf O Hf O O O O O O O O O O O O O Ce Ce Ce O O O O Ce O O O O O O Ac O Ce Ce Ac O O O", "tags": "00011101010000001100100100011011000111101101111110000000010110110001011022212212211211211212211211212222111122221212121212111122212211111111222211111111111111111111111", "positions_angstrom": [[7.484, 8.54, 6.09], [7.099, 0.85, 6.079], [1.597, 6.34, 5.748], [5.134, 0.41, 11.963], [8.221, 4.117, 12.029], [5.64, 7.717, 11.806], [4.735, 9.194, 8.757], [2.421, 8.066, 17.585], [6.748, 2.186, 5.212], [8.696, 0.227, 11.468], [2.865, 2.581, 6.215], [6.34, 3.605, 7.323], [8.898, 7.745, 6.137], [1.711, 3.65, 5.778], [1.023, 4.974, 6.39], [5.766, 0.5, 6.979], [2.093, 3.246, 15.414], [6.592, 2.446, 10.987], [5.43, 6.338, 5.854], [4.28, 2.982, 5.575], [10.21, 3.633, 13.894], [6.027, 9.98, 8.229], [9.657, 0.68, 7.909], [10.435, 2.2, 11.394], [5.428, 6.012, 7.469], [2.886, 7.628, 7.705], [1.308, 4.886, 7.992], [6.283, 1.482, 16.209], [1.346, 6.529, 10.264], [9.919, 5.189, 6.198], [6.433, 0.345, 9.533], [10.198, 6.745, 12.115], [6.574, 5.019, 8.106], [10.076, 2.051, 8.703], [5.82, 3.424, 5.782], [1.832, 2.735, 10.001], [5.605, 1.204, 10.652], [5.883, 0.271, 15.212], [1.335, 3.862, 14.1], [6.456, 7.503, 5.424], [0.154, 9.005, 10.884], [10.229, 4.483, 9.842], [7.07, 8.876, 7.638], [1.216, 5.499, 14.213], [6.837, 4.036, 11.174], [6.688, 4.822, 9.71], [0.851, 7.665, 11.442], [7.195, 8.069, 12.127], [9.151, 9.562, 10.522], [3.097, 2.569, 7.815], [2.08, 8.963, 5.619], [1.762, 10.338, 6.449], [2.645, 7.499, 6.1], [8.332, 1.097, 7.099], [2.472, 10.2, 7.893], [7.482, 9.965, 5.279], [10.321, 6.966, 8.148], [2.752, 8.637, 10.127], [4.007, 6.961, 5.411], [0.503, 5.746, 9.116], [4.17, 1.764, 10.067], [2.395, 1.121, 5.694], [9.315, 10.0, 8.953], [3.887, 4.4, 9.568], [0.201, 0.15, 6.779], [9.241, 6.435, 7.027], [7.943, 5.784, 7.719], [0.187, 2.881, 9.979], [3.154, 8.936, 8.627], [2.148, 3.129, 12.892], [3.306, 2.965, 9.342], [5.884, 4.93, 5.126], [5.361, 4.358, 21.857], [5.364, 7.859, 21.851], [7.889, 0.865, 22.052], [2.612, 0.74, 18.978], [7.886, 7.863, 22.048], [4.105, 0.858, 23.435], [5.6, 0.995, 19.676], [9.354, 4.361, 23.447], [2.635, 7.855, 22.042], [3.282, 0.316, 13.987], [4.179, 9.977, 19.585], [0.114, 0.871, 21.853], [6.244, 8.312, 18.013], [1.382, 5.972, 20.28], [4.106, 4.356, 23.44], [5.164, 9.812, 13.69], [3.771, 3.736, 16.609], [5.395, 2.61, 23.814], [5.69, 4.699, 12.072], [0.11, 4.359, 21.864], [9.355, 7.862, 23.436], [9.304, 5.427, 13.176], [9.399, 2.324, 17.173], [2.955, 2.604, 23.869], [1.41, 2.472, 20.25], [9.446, 2.838, 19.384], [0.146, 9.613, 23.798], [8.756, 0.636, 18.202], [1.523, 9.609, 22.33], [0.113, 7.857, 21.853], [2.639, 0.862, 22.044], [2.956, 9.606, 23.856], [5.189, 4.295, 18.203], [10.192, 0.773, 19.772], [0.608, 4.178, 19.434], [0.18, 4.096, 17.397], [8.205, 6.117, 23.868], [9.358, 0.863, 23.438], [5.366, 0.869, 21.855], [1.519, 2.609, 22.343], [0.738, 1.182, 18.112], [5.394, 9.61, 23.802], [2.494, 9.689, 17.484], [6.771, 6.111, 22.34], [2.648, 6.976, 14.216], [7.886, 4.362, 22.06], [6.174, 0.898, 17.758], [2.956, 6.112, 23.866], [5.156, 8.095, 19.565], [6.773, 9.613, 22.339], [4.08, 5.337, 15.36], [3.664, 5.938, 12.81], [7.874, 9.351, 18.478], [5.346, 2.768, 15.916], [4.104, 7.856, 23.43], [1.518, 6.106, 22.342], [8.208, 9.612, 23.866], [10.326, 7.521, 19.727], [0.145, 6.113, 23.814], [6.771, 2.613, 22.345], [6.679, 9.669, 20.174], [7.109, 9.262, 13.228], [9.496, 5.664, 19.393], [9.334, 9.342, 19.948], [6.714, 2.617, 20.249], [3.991, 2.153, 19.706], [1.364, 9.997, 20.147], [2.24, 7.546, 16.066], [8.207, 2.611, 23.874], [5.394, 6.11, 23.807], [0.147, 2.608, 23.817], [2.635, 4.358, 22.058], [8.163, 4.189, 17.34], [4.005, 4.523, 19.819], [9.741, 5.953, 16.832], [2.122, 1.154, 12.126], [3.189, 1.71, 17.175], [8.802, 5.937, 15.056], [4.506, 7.989, 14.314], [6.236, 6.176, 20.135], [7.482, 4.433, 19.247], [8.078, 8.331, 10.776], [0.98, 7.572, 18.181], [8.938, 7.732, 17.982], [7.632, 6.674, 12.898], [7.835, 1.883, 15.885], [3.573, 7.395, 18.555], [4.047, 6.502, 10.535], [1.904, 7.971, 12.629], [1.896, 0.82, 15.703], [5.539, 5.964, 13.804], [8.979, 1.512, 13.303], [2.549, 4.272, 18.365], [10.386, 1.451, 15.665], [0.756, 0.571, 13.412]]}, "structure_after_r2SCAN": {"cell_angstrom": [10.5, 10.5, 29.0], "elements": "Si Si O O O O O Si O O Si O O O Si O O O Si O O Si Si O O O O Si O O O O Si O Si O Si O Si O O O O O Si O Si Si Si O O Si Si O O O O O O Si O O O O O Si O Si Si O Si O O O O Hf O Hf Hf Hf O O O O O O Hf Hf Hf O O O Hf Hf Hf O O O O O Hf O O O O Hf Hf O O Hf O Hf O O O Hf Hf O O O Hf Hf O O Hf O Hf Hf O Hf O Hf O O O O O O O O O O O O O Ce Ce Ce O O O O Ce O O O O O O Ac O Ce Ce Ac O O O", "tags": "00011101010000001100100100011011000111101101111110000000010110110001011022212212211211211212211211212222111122221212121212111122212211111111222211111111111111111111111", "positions_angstrom": [[7.484, 8.54, 6.09], [7.099, 0.85, 6.079], [1.597, 6.34, 5.748], [5.214, 0.408, 11.936], [8.276, 4.285, 11.873], [5.753, 7.663, 11.671], [4.735, 9.194, 8.757], [2.005, 8.623, 17.319], [6.748, 2.186, 5.212], [8.592, 0.377, 11.459], [2.865, 2.581, 6.215], [6.34, 3.605, 7.323], [8.898, 7.745, 6.137], [1.711, 3.65, 5.778], [1.023, 4.974, 6.39], [5.766, 0.5, 6.979], [1.812, 3.694, 15.317], [6.585, 2.507, 10.987], [5.43, 6.338, 5.854], [4.28, 2.982, 5.575], [10.158, 3.935, 13.65], [6.027, 9.98, 8.229], [9.657, 0.68, 7.909], [10.426, 2.192, 11.359], [5.428, 6.012, 7.469], [2.886, 7.628, 7.705], [1.308, 4.886, 7.992], [6.062, 2.133, 15.997], [1.573, 6.607, 10.084], [9.919, 5.189, 6.198], [6.46, 0.355, 9.512], [10.335, 7.059, 11.616], [6.574, 5.019, 8.106], [10.076, 2.051, 8.703], [5.82, 3.424, 5.782], [1.85, 2.633, 9.999], [5.65, 1.22, 10.631], [6.002, 0.829, 15.019], [1.29, 4.066, 13.806], [6.456, 7.503, 5.424], [0.28, 9.415, 10.855], [10.346, 4.512, 9.903], [7.07, 8.876, 7.638], [1.357, 5.674, 13.475], [6.84, 4.109, 11.171], [6.627, 4.882, 9.708], [1.155, 8.012, 11.1], [7.222, 8.155, 12.128], [9.174, 9.729, 10.559], [3.097, 2.569, 7.815], [2.08, 8.963, 5.619], [1.762, 10.338, 6.449], [2.645, 7.499, 6.1], [8.332, 1.097, 7.099], [2.472, 10.2, 7.893], [7.482, 9.965, 5.279], [10.321, 6.966, 8.148], [2.603, 8.733, 10.121], [4.007, 6.961, 5.411], [0.571, 5.788, 9.121], [4.194, 1.662, 10.018], [2.395, 1.121, 5.694], [9.273, 10.026, 8.948], [3.95, 4.278, 9.612], [0.201, 0.15, 6.779], [9.241, 6.435, 7.027], [7.943, 5.784, 7.719], [0.225, 2.885, 9.956], [3.154, 8.936, 8.627], [2.091, 2.937, 12.911], [3.325, 2.872, 9.354], [5.884, 4.93, 5.126], [4.874, 5.088, 21.593], [4.877, 8.588, 21.586], [7.402, 1.594, 21.787], [2.166, 1.466, 18.834], [7.399, 8.592, 21.784], [3.618, 1.588, 23.17], [5.125, 1.759, 19.435], [8.868, 5.09, 23.182], [2.148, 8.585, 21.777], [3.206, 0.447, 13.922], [3.717, 10.7, 19.331], [-0.373, 1.601, 21.589], [5.795, 9.048, 17.748], [0.996, 6.685, 20.02], [3.619, 5.086, 23.176], [5.136, 10.086, 13.746], [3.45, 4.226, 16.466], [4.908, 3.34, 23.55], [5.699, 4.728, 12.106], [-0.376, 5.088, 21.599], [8.868, 8.591, 23.171], [9.541, 5.784, 12.812], [9.235, 2.985, 16.87], [2.468, 3.334, 23.605], [0.903, 3.184, 19.997], [8.962, 3.605, 19.072], [-0.34, 10.343, 23.533], [8.403, 1.381, 17.91], [1.036, 10.339, 22.066], [-0.374, 8.587, 21.588], [2.152, 1.591, 21.78], [2.469, 10.336, 23.591], [4.82, 4.907, 18.006], [9.718, 1.519, 19.532], [0.139, 4.942, 19.215], [-0.242, 4.826, 17.2], [7.718, 6.846, 23.604], [8.871, 1.592, 23.174], [4.879, 1.598, 21.591], [1.032, 3.338, 22.079], [0.349, 1.895, 17.906], [4.908, 10.339, 23.538], [2.027, 10.25, 17.241], [6.284, 6.84, 22.075], [2.584, 7.254, 14.089], [7.4, 5.091, 21.796], [5.879, 1.546, 17.541], [2.47, 6.841, 23.602], [4.719, 8.84, 19.303], [6.287, 10.343, 22.074], [3.742, 5.786, 15.25], [3.759, 6.205, 12.677], [7.393, 10.174, 18.215], [4.984, 3.27, 15.614], [3.617, 8.585, 23.165], [1.032, 6.835, 22.078], [7.721, 10.342, 23.602], [9.871, 8.379, 19.462], [-0.342, 6.843, 23.55], [6.284, 3.342, 22.081], [6.193, 10.418, 19.919], [6.983, 9.245, 13.302], [9.055, 6.474, 19.206], [8.804, 10.14, 19.74], [6.278, 3.341, 19.981], [3.52, 2.896, 19.534], [0.838, 10.625, 19.893], [1.924, 8.024, 15.82], [7.72, 3.341, 23.609], [4.908, 6.84, 23.542], [-0.34, 3.338, 23.553], [2.148, 5.087, 21.793], [7.674, 5.391, 17.001], [3.551, 5.397, 19.567], [9.378, 6.802, 16.626], [1.881, 0.959, 12.052], [2.91, 2.203, 17.066], [9.581, 6.708, 14.654], [4.444, 8.237, 14.235], [5.716, 6.886, 19.855], [7.059, 5.175, 18.931], [8.166, 8.462, 10.838], [0.54, 8.172, 17.892], [8.53, 8.595, 17.762], [7.716, 6.755, 12.873], [7.539, 2.808, 15.769], [3.146, 8.018, 18.352], [4.214, 6.432, 10.35], [1.963, 8.277, 12.501], [1.678, 1.236, 15.503], [5.478, 6.195, 13.7], [8.809, 1.851, 13.205], [2.163, 4.933, 18.147], [10.097, 1.915, 15.464], [0.57, 0.581, 13.506]]}, "run_times": ["melt and quench of 2 cells with the learned potential PET-MAD, 64 runs (167 atoms): 2,176 to 5,663 s each on 4 vCPUs (AMD EPYC, Intel Xeon).", "r²SCAN relaxation, 126 runs (167 atoms): 623 to 8,731 s each on 16 vCPUs (AMD EPYC, Intel Xeon).", "HSE06 single point, 4 runs (167 atoms): 1,169 to 1,828 s each on 16 vCPUs (AMD EPYC, Intel Xeon).", "r²SCAN relaxation, with no result as it passed its time limit: 21,604 s on 16 vCPUs (Intel Xeon)."]}